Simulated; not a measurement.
{"formula": "Sr(SCN)2", "space_group": "C2/c", "property": "pair of antisites", "of": {"defect": "N and S on each other's sites", "charge": 0}, "method": {"name": "r²SCAN supercell, relaxed in a fixed cell", "program": "dft", "known_error": "It wasn't checked against measurement; in our tests larger cells changed it by up to 0.52 eV, and may change it by more where the two atoms aren't neighbours or leave their sites."}, "notes": ["Two nearby atoms of unlike elements, from among N and S, were exchanged in a supercell of 84 atoms that repeats every 10.0 Å, and all atoms were relaxed in the fixed cell.", "Only the neutral defect was calculated, though in a crystal with a gap a charged one may cost less.", "The remaining notes are on the crystal's structure and ground state.", "The gap in r²SCAN is typically 20 to 30% too narrow, by our tests."], "structure": {"cell": {"a": 10.012, "b": 6.613, "c": 8.127, "beta": 90.42}, "sites": [["Sr", "4e", 0, 0.095, 0.25], ["C", "8f", 0.1182, 0.3594, 0.8957], ["N", "8f", 0.0592, 0.2187, 0.9467], ["S", "8f", 0.2012, 0.4502, 0.3228]], "relaxed_in": "r²SCAN", "starting_structure": "a measured one from the Crystallography Open Database"}, "values": {"energy_to_exchange_two_nearby_atoms_eV": 0.6}, "ground_state": {"method": "r²SCAN", "program": "dft", "energy_above_hull_meV_per_atom": 144, "magnetic_order": "none"}, "notes_on_the_results": {"notes": ["The pair is N–S (2.80 Å), whose exchange takes 0.60 eV.", "The mean distance to the atoms that were nearest to each site goes from 1.18 to 1.62 Å with S on N's site (1 C) and from 1.62 to 1.18 Å with N on S's site (1 C). The distances that shorten by 0.4 Å or more, to under 3.6 Å, are 1 C–N from 1.62 to 1.18 Å and 2 C–Sr from 4.00 to 3.43 Å. One C atom moves by 0.6 Å.", "The crystal's gap in r²SCAN is 4.24 eV, and the swap leaves no level deep in it, and no free electrons or holes.", "A learned potential (PET-OMat) gave DFT its first guess. It also pushed the atoms around this pair to look for other minima, and the lowest that it reached in that way led DFT to the same energy as another starting structure. The relaxation kept any symmetry that the pair has, which may be all that stops its atoms from going back."]}, "run_times": {"this_property": ["The learned potential PET-OMat, relaxations of a supercell with an antisite pair (84 atoms, 1 defect position): 2.7 min on 16 vCPUs (AMD EPYC).", "r²SCAN relaxation in a fixed cell, 3 runs (84 atoms, 4 k-points): from 27 s (6 steps) to 34 s (8 steps) on 16 vCPUs (AMD EPYC), summing to 88 s.", "r²SCAN single point, 5 runs (84 atoms): from 18 s to 36 s (both of those: 4 k-points, spin-polarised) on 16 vCPUs (AMD EPYC), summing to 2.3 min.", "r²SCAN single point, 2 runs (14 atoms): 6 s (72 k-points) and 10 s (24 k-points) on 4 vCPUs (Intel Xeon).", "Together these used 1.7 vCPU-hours.", "Its runs, timed or not, include those on the perfect crystal."]}}